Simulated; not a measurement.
{"title": "A matched pair for the selective deposition of Ru: Ru(EtCp)₂, with aniline as the inhibitor, on TaN(100) and on SiOCH", "precursor": "Ru(EtCp)₂ [bis(ethylcyclopentadienyl)ruthenium]", "inhibitor": "aniline", "co-reactant": "H₂ [hydrogen]", "series": ["Selective deposition: Ru(EtCp)₂ [bis(ethylcyclopentadienyl)ruthenium], after aniline, on two surfaces. The first is each member in turn, and the second is methylated amorphous SiO₂ (a model of SiOCH), with 2.8 Si–CH₃ and 1.4 OH per nm²", "Selective deposition: Ru(EtCp)₂ [bis(ethylcyclopentadienyl)ruthenium], after each inhibitor, on two surfaces. The first is bare cubic TaN(100), distorted, and the second is methylated amorphous SiO₂ (a model of SiOCH), with 2.8 Si–CH₃ and 1.4 OH per nm²"], "method": "Plane-wave PAW DFT, on periodic slabs. Learned potentials quenched any glass and proposed the poses and paths, and r²SCAN+rVV10 refined the lowest, so it gives the structures, bond lengths and charges. The other functionals' energies are single points on those structures, with hybrids only where the slab has a gap. A lower pose or path may exist, and only a few sorts of first reaction were searched. On a layer those were up to three sorts at what is left of the surface, and one attack on the inhibitor.", "known_errors": "Such calculations failed our test of whether they predict a measured selectivity. A kinetic rule, which we fixed beforehand, turned their energies into a call of growth on one surface, on the other, or with no selectivity. It was right for 22 of 50 published cases (44%), where always saying “no selectivity” is right for 25. Of the 25 selective cases it got 6 and had 3 backwards, and it called 9 of the other 25 selective. Where all the functionals agreed it was right for 19 of 38. On 24 further cases it got 11, as does that same guess. This tests the slabs, the energies and that rule together, and says nothing of any one energy's accuracy. The simpler comparisons of rates that are given here weren't tested themselves, and neither they nor the methods' agreement should be read as a forecast of whether or where a film grows. Each surface is one small, ideal patch, which is taken to stay as it is. A rate is that of the most reactive site that was found, however scarce, so a face with few such sites can seem as reactive as one with many. Steps, grain boundaries, dirt, later reactions, the precursor's decomposition in the gas and the growth of nuclei are left out, so a ratio of first steps' rates isn't a film's selectivity. This method's transition states missed our check against measurements: r²SCAN+rVV10 put 18 of 19, mostly of small molecules on silicon and metals, lower against the gas than experiments do, and was off by 0.38 eV on average (76% of their mean size, or 3.7 decades in a rate at 250 °C), and rev-vdW-DF2 by 0.30 eV (59%). A second check judged r²SCAN+rVV10's mean errors by pass marks that we fixed beforehand. Its measurements are mostly of small molecules, and its desorptions mostly of weakly bound ones, near 200 K. The 55 free-energy barriers to desorption from metals were 22% off, mostly too high, which passes, but is no better than guessing one value for all (rev-vdW-DF2 was 30% off, mostly too low, and misses). Without Au and Ag r²SCAN+rVV10's error is 32%, which would miss. The 31 on bare oxides and graphite were 18% off, which passes (rev-vdW-DF2 was 29% off, and misses). The 20 prefactors of desorption were 1.5 decades off, mostly too high, which only just passes, but is no better than guessing one value for all. The 16 free-energy barriers to a first reaction on metals were 26% off, mostly too low, which misses (rev-vdW-DF2 was 26% off, mostly too low, and misses). The 14 free-energy barriers to a layer's decomposition on metals were 51% off, mostly too high, which misses, and is no better than guessing one value for all (rev-vdW-DF2 was 50% off, and misses). The worst was four times too high, in a perfect layer that left its fragments no free site, and 3 more layers gave no value. The 10 chances that a precursor reacts at a collision were 4.2 decades off, too high in 8, which misses, and is no better than guessing one value for all (rev-vdW-DF2 was 4.0 decades off, too high in 8, and misses). About half of those references are our estimates from the dose that saturates a face, whereas the calculation is for its best site. The 12 chances that H₂ or CH₄ reacts at a collision with a metal were 1.6 decades off, too high in 12, which passes (rev-vdW-DF2 was 1.0 decades off, too high in 10, and passes). The 43 full layers' densities were 27% off, which misses. On metals the outcome was right for 42 of 43 molecules that react on heating, and 18 of 27 that leave whole, which misses. Another 5 of its slowest cases hadn't ended. No rate was checked for a precursor of Mo, Ru or Hf, on a native oxide, or for any precursor on a layer. The TaN(100) slab isn't in its lowest form. The values here count from the slab as it was prepared, unless they say otherwise. We didn't test whether a state has taken a lower form. Our TaN(100) has only three planes, which may be too few. The SiOCH slab may not be in its lowest form. ", "definitions": "Energies are electronic ones, in eV, with no zero-point term. A binding energy, a top and a reaction energy count from the surface and the molecule apart, and are negative where they lie lower. A reaction's top is its highest saddle, or what stands in for one, and its products may lie higher still. Its barrier is that top above the whole molecule's bound state, as it's given. No barrier was searched between that state and the gas or a path's start, so the desorption barrier is taken as the binding's size. A reaction's values are those of the site where its path was followed, and its product may lie lower at another. A table of the fastest reaction's rates takes each method's own fastest at each temperature. But on a layer each reaction's way in from the gas was followed too, and gives the top where it's the harder step. A layer's loss counts from the intact layer, with any co-reactant apart. It's that of one of the better-held molecules, so a weaker one may go sooner, and the last ones later. A method that has no value for it is given r²SCAN+rVV10's in the fates. Those and the uptakes are a freshly dosed layer's, before any co-reactant. A star marks what is bound to the surface, and ·H a molecule or ligand that has taken up a hydrogen.", "rates": {"about": "Rates are by transition-state theory, from each named method's energies on r²SCAN+rVV10's structures, with a value for each temperature. The spread is the range of the methods' logarithms. rev-vdW-DF2 and optB88-vdW are close kin, so their agreement shows little. Gases are ideal, with their translation, rigid rotation, symmetry number and spin. Calculated vibrations are r²SCAN+rVV10's harmonic ones, of the whole molecule and of the surface's light atoms that it engages. A small imaginary one counts as real, and any under 50 cm⁻¹ is raised to that. Estimated vibrations come from a rule of ours, which turns a gas's rigid motions into soft vibrations and is fitted to calculated ones, so their prefactors are only typical ones. On 919 calculated states, most of them outside that fit, it misses the free energy's thermal part by 12% on average (about 13-fold in a rate at 280 °C), and by far more with bulky ligands, so it's shifted to match a like calculated state where there is one. For a bulky precursor that is bonded or reacting on an insulator's layer, that shift instead comes from fits of ours to how tightly its structure is held, made on about 4,000 calculated states. With each face left out in turn, they miss those states' thermal part by 5% on average (about threefold in a rate at 250 °C). They're less sure in the most crowded states, and at a top that is no saddle. On a conductor's layer the same fits are used, and are less sure, since they were made on insulators. They're corrected there by half of their mean miss on the clean face, for that precursor or else for others. Every site is taken to cover 0.2 nm², to match the calculated one, to ignore its neighbours and to trap each molecule that strikes it while it's empty. Desorption follows from that by detailed balance. “At once” marks a constant over kT/h, about 10¹³ s⁻¹, where this theory fails and no spread is given. A reaction's rate is how fast an unreacted site is converted for good, if that were its only reaction. A product can fall back until its by-product leaves, or until a further step uses it up, which is assumed to take a second. Only the time that a site spends unreacted is counted, so a rate can exceed that step's. A layer's group that leaves as a molecule counts as lost only once it's in the gas. An H atom that splits off an arriving molecule on a metal is assumed not to return. The rate includes the wait for a molecule, so it can't exceed the collisions, and methods that all reach that limit may still differ on the barrier. Tunnelling, other conformers and a weakly bound molecule's free gliding are left out, so the spread isn't the whole error. These are single steps on an ideal face, and not rates of growth.", "celsius": [150, 250, 350], "pressures_Pa": {"precursor": 10, "inhibitor": 100, "co-reactant": 100}}, "surfaces": {"TaN(100)": {"is": "bare cubic TaN(100), distorted", "note": "Real cubic TaN has vacancies. This perfect, thin slab distorts, which lifts one top N in four and lowers the energy by about 0.17 eV for each top Ta. That pattern is this cell's, not a measured one, and an adsorbate can change it.", "work_function_eV": {"r²SCAN+rVV10": 3.34}}, "SiOCH": {"is": "methylated amorphous SiO₂ (a model of SiOCH), with 2.8 Si–CH₃ and 1.4 OH per nm²", "note": "This is one patch of 1.5 nm² of one glass, whose sites differ from each other and from other patches'. It has strained small rings, and hollows about 5 Å deep. Its methyls are all on top, where a real low-k film also has them inside, and often pores.", "slab's_band_edges_from_the_vacuum_eV": {"r²SCAN+rVV10": {"highest_filled": -7.73, "lowest_empty": -1.43}, "HSE06-D3(BJ)": {"highest_filled": -8.57, "lowest_empty": -1.24}}}}, "precursor_on_the_clean_surfaces": {"TaN(100)": {"cell": "1.54 nm², 96 atoms before the gas, 3×3 k-points and 510 eV", "doubts": ["Some of these results are doubtful; see the notes after them."], "whole_molecule": {"held_by": "no bond or hydrogen bond, going by distances", "shortest_distances_Å": {"its H to the face's Ta": 2.38}, "bader_charge_of_the_bound_molecule_e": -0.04, "binding_energy_eV": {"r²SCAN+rVV10": -1.19, "rev-vdW-DF2": -0.9, "optB88-vdW": -1.09, "spread": "0.29 eV (24%)"}, "vibrations": "calculated", "desorption": {"log10_prefactor_per_second_at_250_C": 17.5, "log10_rate_constant_per_second": {"r²SCAN+rVV10": [4.3, 6.8, 8.5], "rev-vdW-DF2": [7.7, 9.6, 10.9], "optB88-vdW": [5.4, 7.8, 9.3], "spread": [3.4, 2.8, 2.4]}}}, "fastest_reaction_by_r²SCAN+rVV10_at_250_C": {"equation": "Ru(EtCp)₂ → Ru(EtCp)* + EtCp*", "doubts": ["Some of these results are doubtful; see the notes after them."], "sort": "scission of its Ru–EtCp bond", "lengths_at_its_top_Å": {"Ru–C, parting": 2.4}, "bader_charge_of_the_gas's_atoms_at_its_end_e": -1.03, "barrier_eV": {"rev-vdW-DF2": 0.94, "optB88-vdW": 0.84}, "vibrations": "calculated", "log10_prefactor_per_second_at_250_C": 12.4, "notes_on_the_results": {"doubts": ["One of its bonds parts where no saddle was located, so its saddle is that of another stage.", "Its reaction energy is that of a lower form of the product, to which no way was calculated."]}}, "log10_rate_of_the_fastest_reaction_per_site_per_second": {"rev-vdW-DF2": [-2.0, -1.7], "optB88-vdW": [0.9, 0.6]}, "other_reactions": [{"equation": "Ru(EtCp)₂ → C₁₄H₁₇Ru* + H*, by C–H scission, on the face's metal atoms", "doubts": ["Some of these results are doubtful; see the notes after them."], "notes_on_the_results": {"doubts": ["Its reaction energy is that of a lower form of the product, to which no way was calculated."]}}, {"equation": "Ru(EtCp)₂ → C₁₄H₁₇Ru* + H*, by C–H scission, with the H going to the face's N", "notes_on_the_results": {"doubts": ["At 250 °C its product mostly falls back."]}}], "notes_on_the_results": {"doubts": ["The single point of the bound molecule has a force of 0.10 eV/Å, where the run that made its structure had 0.02. That run had no spin, and the single point has moments."]}}, "SiOCH": {"cell": "1.45 nm², 109 atoms before the gas, 1×1 k-points and 540 eV", "whole_molecule": {"held_by": "no bond or hydrogen bond, going by distances", "shortest_distances_Å": {"its C to the face's H": 2.1}, "bader_charge_of_the_bound_molecule_e": 0.03, "binding_energy_eV": {"r²SCAN+rVV10": -0.84, "rev-vdW-DF2": -0.77, "optB88-vdW": -1.1, "HSE06-D3(BJ)": -0.97, "ωB97M-V": -0.9, "spread": "0.33 eV (39%)"}, "vibrations": "calculated", "desorption": {"log10_prefactor_per_second_at_250_C": 17.3, "log10_rate_constant_per_second": {"r²SCAN+rVV10": [8.6, 10.3, 11.4], "rev-vdW-DF2": [9.3, 10.9, 11.9], "optB88-vdW": [5.5, 7.8, 9.3], "HSE06-D3(BJ)": [7.0, 9.0, 10.3], "ωB97M-V": [7.8, 9.6, 10.8], "spread": [3.8, 3.1, 2.6]}}}, "fastest_reaction_by_r²SCAN+rVV10_at_250_C": {"equation": "O–H* + Ru(EtCp)₂ → O–Ru(EtCp)* + EtCpH", "doubts": ["Some of these results are doubtful; see the notes after them."], "sort": "exchange of its EtCp with the face's O–H", "lengths_at_its_top_Å": {"O–H, parting": 1.24, "H–C, forming": 1.35, "Ru–O, forming": 2.17}, "barrier_eV": {"r²SCAN+rVV10": 2.02, "rev-vdW-DF2": 1.98, "optB88-vdW": 1.91, "HSE06-D3(BJ)": 2.21, "ωB97M-V": 2.35, "spread": "0.44 eV (22%)"}, "reaction_energy_with_the_by_product_in_the_gas_eV": {"r²SCAN+rVV10": 1.98, "rev-vdW-DF2": 1.89, "optB88-vdW": 1.57, "HSE06-D3(BJ)": 1.96, "ωB97M-V": 2.02, "spread": "0.45 eV (23%)"}, "desorption_barrier_of_the_by_product_eV": {"r²SCAN+rVV10": 1.73, "rev-vdW-DF2": 1.62, "optB88-vdW": 1.71, "HSE06-D3(BJ)": 1.57, "ωB97M-V": 1.57, "spread": "0.16 eV (9%)"}, "vibrations": "calculated", "log10_prefactor_per_second_at_250_C": 12.2, "notes_on_the_results": {"doubts": ["A stretch of its way has no located saddle, and a higher one may lie there."]}}, "log10_rate_of_the_fastest_reaction_per_site_per_second": {"r²SCAN+rVV10": [-18.6, -14.5, -11.5], "rev-vdW-DF2": [-17.8, -13.6, -10.9], "optB88-vdW": [-13.9, -10.6, -8.3], "HSE06-D3(BJ)": [-18.7, -14.3, -11.4], "ωB97M-V": [-19.5, -15.1]}}}, "inhibitor_on_the_clean_surfaces": {"TaN(100)": {"cell": "1.54 nm², 96 atoms before the gas, 3×3 k-points and 510 eV", "doubts": ["Some of these results are doubtful; see the notes after them."], "whole_molecule": {"held_by": "5 bonds between its C and the face's Ta", "shortest_distances_Å": {"its C to the face's Ta": 2.34}, "its_most_stretched_bond": "C–C, by 11%", "bader_charge_of_the_bound_molecule_e": -0.93, "binding_energy_eV": {"r²SCAN+rVV10": -2.37, "rev-vdW-DF2": -2.13, "optB88-vdW": -2.14, "spread": "0.24 eV (10%)"}, "vibrations": "calculated", "desorption": {"log10_prefactor_per_second_at_250_C": 19.1, "log10_rate_constant_per_second": {"r²SCAN+rVV10": [-9.0, -3.6, 0.0], "rev-vdW-DF2": [-6.1, -1.2, 2.0], "optB88-vdW": [-6.2, 1.9]}}}, "fastest_reaction_by_r²SCAN+rVV10_at_250_C": {"equation": "aniline → NHPh* + H*, by N–H scission, with the H going to the face's N", "doubts": ["Some of these results are doubtful; see the notes after them."], "sort": "scission of its N–H bond at the face's N", "lengths_at_its_top_Å": {"N–H, parting": 1.33, "H–N, forming": 1.29}, "bader_charge_of_the_gas's_atoms_at_its_end_e": -0.32, "barrier_eV": {"r²SCAN+rVV10": 1.32, "rev-vdW-DF2": 1.36, "optB88-vdW": 1.26, "spread": "0.10 eV (8%)"}, "top_eV": {"r²SCAN+rVV10": -1.05, "rev-vdW-DF2": -0.77, "optB88-vdW": -0.88, "spread": "0.28 eV (27%)"}, "vibrations": "calculated and estimated", "log10_prefactor_per_second_at_250_C": 13.8, "notes_on_the_results": {"doubts": ["By r²SCAN+rVV10 at 250 °C its H could return within a second, so its rate holds only if that H is carried off.", "Its reaction energy is that of a lower form of the product, to which no way was calculated."]}}, "log10_rate_of_the_fastest_reaction_per_site_per_second": {"r²SCAN+rVV10": [-1.1, 1.7, 3.7], "rev-vdW-DF2": [1.5, 3.4], "optB88-vdW": [-0.4, 2.3, 4.1]}, "other_reactions": [{"equation": "aniline → C₆H₆N* + H*, by C–H scission, on the face's metal atoms", "doubts": ["Some of these results are doubtful; see the notes after them."], "notes_on_the_results": {"doubts": ["Its reaction energy is that of a lower form of the product, to which no way was calculated."]}}, {"equation": "aniline → NHPh* + H*, by N–H scission, on the face's metal atoms"}], "notes_on_the_results": {"doubts": ["The single point of the bound molecule has a force of 0.13 eV/Å, where the run that made its structure had 0.02. That run had no spin, and the single point has moments."]}}, "SiOCH": {"cell": "1.45 nm², 109 atoms before the gas, 1×1 k-points and 540 eV", "whole_molecule": {"held_by": "1 hydrogen bond between its N and the face's H and 1 hydrogen bond between its H and the face's O", "shortest_distances_Å": {"its N to the face's H": 1.87, "its H to the face's O": 2.24}, "bader_charge_of_the_bound_molecule_e": 0.06, "binding_energy_eV": {"r²SCAN+rVV10": -0.93, "rev-vdW-DF2": -0.91, "optB88-vdW": -1.13, "HSE06-D3(BJ)": -1.05, "ωB97M-V": -0.98, "spread": "0.22 eV (24%)"}, "vibrations": "calculated", "desorption": {"log10_prefactor_per_second_at_250_C": 17.6, "log10_rate_constant_per_second": {"r²SCAN+rVV10": [7.8, 9.7, 10.9], "rev-vdW-DF2": [8.1, 9.9, 11.1], "optB88-vdW": [5.4, 7.8, 9.3], "HSE06-D3(BJ)": [6.3, 8.5, 9.9], "ωB97M-V": [7.2, 9.2, 10.5], "spread": [2.7, 2.1]}}}, "fastest_reaction_by_r²SCAN+rVV10_at_250_C": {"equation": "aniline → NHPh* + H*, by N–H scission, opening one of the face's Si–O bonds", "doubts": ["Some of these results are doubtful; see the notes after them."], "sort": "scission of its N–H bond", "lengths_at_its_top_Å": {"N–H, parting": 1.48, "O–Si, parting": 1.95, "H–O, forming": 1.08, "N–Si, forming": 1.84}, "bader_charge_of_the_gas's_atoms_at_its_end_e": -0.11, "barrier_eV": {"r²SCAN+rVV10": 1.51, "rev-vdW-DF2": 1.56, "optB88-vdW": 1.6, "HSE06-D3(BJ)": 1.48, "ωB97M-V": 1.52, "spread": "0.12 eV (8%)"}, "top_eV": {"r²SCAN+rVV10": 0.58, "rev-vdW-DF2": 0.65, "optB88-vdW": 0.48, "HSE06-D3(BJ)": 0.43, "ωB97M-V": 0.53, "spread": "0.22 eV (38%)"}, "vibrations": "calculated", "log10_prefactor_per_second_at_250_C": 12.2, "notes_on_the_results": {"doubts": ["By r²SCAN+rVV10 at 250 °C its product mostly falls back, so its rate rests on the assumed further step, and would be higher if that is quicker."]}}, "log10_rate_of_the_fastest_reaction_per_site_per_second": {"r²SCAN+rVV10": [-7.3, -8.1, -7.2], "rev-vdW-DF2": [-9.6, -8.7, -7.4], "optB88-vdW": [-7.5, -7.0, -5.9], "HSE06-D3(BJ)": [-6.1, -7.3, -6.7], "ωB97M-V": [-6.7, -7.5, -7.1], "spread": [3.5, 1.7, 1.5]}, "other_reactions": [{"equation": "OH* + aniline → NHPh* + H₂O", "r²SCAN+rVV10": {"reaction_energy_with_the_by_product_in_the_gas_eV": 0.24}}]}}, "inhibitor_layers": {"TaN(100)": {"form": "a layer of C₆H₆N from aniline, held by C–Ta and N–Ta bonds (aniline → C₆H₆N* + ½ H₂)", "doubts": ["Some of these results are doubtful; see the notes after them."], "molecules_in_the_cell": 6, "molecules_per_nm2": 3.9, "height_Å": 5.5, "bonds_to_the_face": {"N–Ta": {"for_each_molecule": 1.0, "mean_Å": 2.26}, "C–Ta": {"for_each_molecule": 1.0, "mean_Å": 2.25}}, "share_of_the_face_hidden_from_above": 0.91, "widest_opening_from_above_Å": 1.7, "widest_opening_with_one_missing_Å": 2.9, "energy_of_adding_the_first_eV": {"r²SCAN+rVV10": -1.86, "rev-vdW-DF2": -1.61, "optB88-vdW": -1.74, "spread": "0.25 eV (13%)"}, "loss_by_H₂": {"equation": "C₆H₆N* + H₂ → aniline + H*", "doubts": ["Some of these results are doubtful; see the notes after them."], "top_eV": {"r²SCAN+rVV10": 0.45, "rev-vdW-DF2": 0.39, "optB88-vdW": 0.48, "spread": "0.09 eV (20%)"}, "note": "In r²SCAN+rVV10 its top is crossed far faster than this, and the rate is set by the escape of what leaves.", "reaction_energy_with_the_by_product_adsorbed_eV": {"r²SCAN+rVV10": -0.61, "rev-vdW-DF2": -0.58, "optB88-vdW": -0.57, "spread": "0.04 eV (7%)"}, "reaction_energy_with_the_by_product_in_the_gas_eV": {"r²SCAN+rVV10": 1.48, "rev-vdW-DF2": 1.26, "optB88-vdW": 1.47, "spread": "0.22 eV (15%)"}, "vibrations": "calculated", "log10_rate_per_molecule_per_second": {"r²SCAN+rVV10": [-8.7, -5.3, -2.9], "rev-vdW-DF2": [-6.1, -3.1, -1.2], "optB88-vdW": [-8.5, -5.1, -2.8], "spread": [2.6, 2.2, 1.7]}, "notes_on_the_results": {"doubts": ["This is of H₂'s binding. The program warned of the electronic state or energy of the bound molecule (unconfirmed state)."]}}, "notes_on_the_results": {"doubts": ["The program warned of the clean slab (uncompensated moments).", "The single point of the cell with 5 molecules lies 0.10 eV below its relaxation's last energy, so the two are in unlike electronic states.", "The program warned of the cell with 6 molecules (unconfirmed state)."]}}, "SiOCH": {"form": "a layer of C₆H₆N and H from aniline, held by N–Si bonds, in which each molecule has opened one of the face's own bonds (aniline → C₆H₆N* + H*)", "doubts": ["Some of these results are doubtful; see the notes after them."], "height_Å": 5.3, "bonds_to_the_face": {"N–Si": {"for_each_molecule": 1.0, "mean_Å": 1.73}}, "hydrogen_bonds": {"the face's O–H to its N": {"for_each_molecule": 0.2, "mean_Å": 1.81}}, "share_of_the_face_hidden_from_above": 0.88, "widest_opening_from_above_Å": 2.2, "widest_opening_with_one_missing_Å": 3.1, "face's_protons_left_in_the_cell": {"O–H": 8}, "energy_of_adding_the_first_eV": {"r²SCAN+rVV10": -0.95, "rev-vdW-DF2": -0.88, "optB88-vdW": -1.04, "HSE06-D3(BJ)": -1.04, "ωB97M-V": -0.98, "spread": "0.16 eV (17%)"}, "notes_on_the_results": {"doubts": ["By r²SCAN+rVV10 this form wouldn't be taken up in 100 s at 100 Pa and then stay for a second, between 100 and 300 °C, so the layer may not form.", "Its first molecule's energy is -0.95 eV in r²SCAN+rVV10, where the separate calculation of its reactions on the clean face gave -0.54, at another site or in another pose or cell.", "The layer with a hole lies 0.5 eV above the best packing of as many molecules, and one of its face's atoms is 3.3 Å from its place on the clean face. So the hole may be more reactive than a site that was never filled."]}}}, "precursor_on_a_full_layer": {"TaN(100)": {"cell": "1.54 nm², with 174 atoms in the slab and its layer, 3×3 k-points and a cutoff of 510 eV", "not_searched": ["The clean face's reaction Ru(EtCp)₂ → C₁₄H₁₇Ru* + H*, by C–H scission, with the H going to the face's N wasn't searched here."], "whole_molecule": {"held_by": "no bond or hydrogen bond, going by distances", "shortest_distances_Å": {"its H to an inhibitor's H": 2.13}, "height_of_its_Ru_above_the_undisturbed_layer's_highest_heavy_atom_Å": 3.1, "bader_charge_of_the_bound_molecule_e": 0.0, "binding_energy_eV": {"r²SCAN+rVV10": -0.69, "rev-vdW-DF2": -0.61, "optB88-vdW": -0.87, "spread": "0.26 eV (38%)"}, "vibrations": "estimated", "desorption": {"log10_prefactor_per_second_at_250_C": 18.2, "log10_rate_constant_per_second": {"r²SCAN+rVV10": [11.4, 12.7, "at once"], "rev-vdW-DF2": [12.3, "at once", "at once"], "optB88-vdW": [9.3, 11.0, 12.1], "spread": [3.0, null, null]}}}, "fastest_reaction_by_r²SCAN+rVV10_at_250_C": {"equation": "Ru(EtCp)₂ → C₁₄H₁₇Ru* + H*, by C–H scission, on the face's metal atoms", "doubts": ["Some of these results are doubtful; see the notes after them."], "sort": "scission of one of its C–H bonds on the face's metal atoms", "lengths_at_its_top_Å": {"C–H, parting": 1.55}, "barrier_eV": {"r²SCAN+rVV10": 2.37, "rev-vdW-DF2": 2.41, "optB88-vdW": 2.4, "spread": "0.04 eV (2%)"}, "reaction_energy_eV": {"r²SCAN+rVV10": 1.09, "rev-vdW-DF2": 1.33, "optB88-vdW": 0.96, "spread": "0.37 eV (34%)"}, "vibrations": "estimated", "log10_prefactor_per_second_at_250_C": 11.5, "notes_on_the_results": {"doubts": ["By r²SCAN+rVV10 at 250 °C its H could return within a second, so its rate holds only if that H is carried off."]}}, "log10_rate_of_the_fastest_reaction_per_site_per_second": {"r²SCAN+rVV10": [-22.0, -18.4, -15.8], "rev-vdW-DF2": [-23.5, -19.5, -16.8], "optB88-vdW": [-20.3, -16.9, -14.6], "spread": [3.2, 2.6, 2.2]}}, "SiOCH": "It wasn't calculated, since this layer isn't shown to stay at any of these temperatures, by any of the methods."}, "precursor_on_a_layer_with_one_molecule_missing": {"TaN(100)": {"cell": "1.54 nm², with 161 atoms in the slab and its layer, 3×3 k-points and a cutoff of 510 eV", "not_searched": ["The clean face's reaction Ru(EtCp)₂ → C₁₄H₁₇Ru* + H*, by C–H scission, with the H going to the face's N wasn't searched here."], "whole_molecule": {"held_by": "no bond or hydrogen bond, going by distances", "shortest_distances_Å": {"its Ru to an inhibitor's H": 3.2}, "height_of_its_Ru_above_the_undisturbed_layer's_highest_heavy_atom_Å": 1.7, "bader_charge_of_the_bound_molecule_e": -0.01, "binding_energy_eV": {"r²SCAN+rVV10": -0.82, "rev-vdW-DF2": -0.67, "optB88-vdW": -0.96, "spread": "0.29 eV (35%)"}, "vibrations": "estimated", "desorption": {"log10_prefactor_per_second_at_250_C": 18.2, "log10_rate_constant_per_second": {"r²SCAN+rVV10": [9.8, 11.4], "rev-vdW-DF2": [11.6, 12.9, "at once"], "optB88-vdW": [8.1, 10.1, 11.4]}}}, "fastest_reaction_by_r²SCAN+rVV10_at_250_C": {"equation": "Ru(EtCp)₂ → C₁₄H₁₇Ru* + H*, by C–H scission, on the face's metal atoms", "sort": "scission of one of its C–H bonds on the face's metal atoms", "lengths_at_its_top_Å": {"C–H, parting": 1.7}, "barrier_eV": {"r²SCAN+rVV10": 1.38, "rev-vdW-DF2": 1.57, "optB88-vdW": 1.54, "spread": "0.19 eV (14%)"}, "reaction_energy_eV": {"r²SCAN+rVV10": -0.92, "rev-vdW-DF2": -0.41, "optB88-vdW": -0.88, "spread": "0.51 eV (55%)"}, "vibrations": "estimated", "log10_prefactor_per_second_at_250_C": 11.7}, "log10_rate_of_the_fastest_reaction_per_site_per_second": {"r²SCAN+rVV10": [-8.5, -7.4, -6.7], "rev-vdW-DF2": [-12.6, -10.7, -9.4], "optB88-vdW": [-8.7, -7.6, -6.8], "spread": [4.1, 3.3, 2.7]}}, "SiOCH": "It wasn't calculated, since this layer isn't shown to stay at any of these temperatures, by any of the methods."}, "comparison": {"about": "These are calculated steps on ideal slabs, and no forecast of whether or where a film grows, even where the methods agree. A rule that we built on such steps called 22 of 50 published cases of selective deposition rightly (44%), where always saying “no selectivity” gets 25. What follows comes from the same states as the rates above. The precursor's uptake is how often an empty site gains it for at least a second. Where the bound molecule stays that long, every collision is assumed to count, less any that a calculated saddle before that state turns back. Otherwise it's the collisions times the chance of its likeliest reaction that leaves its central atom there. It has a range where a product can fall back or carry that atom off, or where the whole molecule, if it ignored its neighbours, would fill most sites but leaves within a second, as the further step that uses that state up takes a second or no time. Where r²SCAN+rVV10 has a by-product leave within that second, its calculated exit is the further step, and gives no range. By our own criterion the inhibitor stays where a lone molecule takes the layer's form within 100 s at 100 Pa, and then can't return to the gas within a second. A form that loses an H to a metal, or an acidic one to a bare metallic nitride's N or a metal's adsorbed O (whose hop to the metal is assumed), stays instead unless it's over 0.2 eV uphill in free energy, with that H adsorbed or gone as H₂ at 0.1 Pa, and always where we lack the H's energy. The layer is then taken to be complete, unless heat removes one of its molecules, or takes one over the top of a scission on a metal (other than a β hydrogen's), within a second, which may only thin it, and the precursor then has no rate. Nor has it where a form that wouldn't last crosses such a top, or loses one of two fragments other than H, sooner than it returns to the gas. Otherwise, where no form stays the surface is taken to be clean, though a few molecules may still break there, and where only another form does, whose layer wasn't calculated, the precursor has no rate. A layer is full by our own cut-off on what a further molecule gains, and a missing molecule's site is as it was before the inhibitor came. Further bonds, cross-links and reactions of a molecule's leftover ligands are left out, and only a few sorts of loss were searched. A form that has given off a by-product is assumed not to return, though on a hydroxylated oxide it might, by taking a neighbouring OH's proton.", "the_inhibitor's_fate": {"TaN(100)": {"note": "These leave out its decomposition, which has no calculated rate.", "r²SCAN+rVV10": ["stays unless it decomposes", "stays unless it decomposes", "stays unless it decomposes"], "rev-vdW-DF2": ["stays unless it decomposes", "stays unless it decomposes", "stays unless it decomposes"], "optB88-vdW": ["stays unless it decomposes", "stays unless it decomposes", "stays unless it decomposes"]}, "SiOCH": {"r²SCAN+rVV10": ["doesn't stay by the paths that were found", "doesn't stay by the paths that were found", "doesn't stay"], "rev-vdW-DF2": ["doesn't stay by the paths that were found", "doesn't stay by the paths that were found", "doesn't stay"], "optB88-vdW": ["doesn't stay by the paths that were found", "doesn't stay by the paths that were found", "doesn't stay"], "HSE06-D3(BJ)": ["doesn't stay by the paths that were found", "doesn't stay by the paths that were found", "doesn't stay"], "ωB97M-V": ["doesn't stay by the paths that were found", "doesn't stay by the paths that were found", "doesn't stay"]}}, "log10_of_the_precursor's_uptake_on_TaN(100)_over_that_on_SiOCH": {"without the inhibitor": {"r²SCAN+rVV10": ["16.7 to 20.6"], "rev-vdW-DF2": ["12.9 to 15.9", 11.8, 9.2], "optB88-vdW": ["11.7 to 15.4", 11.5, 8.9]}}, "at_250_C": {"the inhibitor": "By r²SCAN+rVV10, on TaN(100) the inhibitor stays unless it decomposes, and on SiOCH it doesn't stay by the paths that were found. On TaN(100) no rate is given for the layer's loss by heat. ", "without the inhibitor": "By r²SCAN+rVV10, on TaN(100) the precursor is taken up by reacting (Ru(EtCp)₂ → Ru(EtCp)* + EtCp*), at about 10^1 s⁻¹. On TaN(100) part of that reaction's way has no calculated top, so the rate may be too high. On SiOCH the precursor is taken up by reacting (O–H* + Ru(EtCp)₂ → O–Ru(EtCp)* + EtCpH), at under 10^-10 s⁻¹. On SiOCH part of that reaction's way has no calculated top, so the rate may be too high. Its calculated uptake is at least tenfold faster on TaN(100) by all 3 methods."}}, "run_times": {"about": "Measured hours of all the calculations that this pair draws on, most of which other records share. A card is a GPU.", "programs": ["dft", "dft", "PET-MAD-S 1.6.0", "dft-python", "simple-dftd3 1.7"], "r²SCAN+rVV10": {"core_hours": 7504.43, "card_hours": 0.04}, "rev-vdW-DF2": {"core_hours": 559.91}, "optB88-vdW": {"core_hours": 634.13}, "HSE06-D3(BJ)": {"core_hours": 0.24, "card_hours": 0.1}, "ωB97M-V": {"core_hours": 0.56, "card_hours": 0.22}, "searches, and other runs": {"core_hours": 1444.69, "card_hours": 0.25}}}